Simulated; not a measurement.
{"formula": "Ti2Bi", "space_group": "I4/mmm", "property": "thermal expansion", "method": {"name": "the quasi-harmonic approximation to first order (Grüneisen's relation), by finite displacements in r²SCAN", "program": "The DFT code for the forces and stresses, with our own scripts for the phonons and their sums", "known_error": "In our test of r²SCAN on 24 metals, mostly elements, the mean coefficient near 300 K was typically 10% from the measured one, and nine in ten were within 27%, while along an axis r²SCAN and PBEsol differed by up to 7 × 10⁻⁶/K in seven metals, and by 17 in a layered one."}, "notes": ["The phonons are frozen waves at 8 special wavevectors, in supercells of up to 36 atoms, with the crystal pulled and pushed by up to 0.8%.", "The modes and the stiffness are kept as at 0 K, so above 300 K a real crystal's coefficient usually rises further than these do.", "The full quasi-harmonic approximation, which lets the crystal soften as it swells, is no surer than the first order. Here the full approximation takes each frequency as a straight line in the strain. In our test on seven cubic crystals, a fifth to a third of its rise over the first-order value came from that simplification.", "The listed modes are at the volume of 0 K, and their Grüneisen parameters are for pressure from all sides. A single mode's is less sure than a group's, above all at a low frequency.", "In a metal the axes are much less sure than their mean.", "Left out are defects, melting and other changes of phase, and any anharmonicity beyond the modes' shift with strain.", "The spins are held in their order of 0 K at every temperature, so the change of volume as that order is lost, as in Invar, is left out too, as is their heat capacity.", "Heat's excitation of an ion's low-lying d or f levels isn't calculated, so where such levels are unequally filled the axes can be far off.", "In our test of r²SCAN on magnetic metals, the mean coefficient was 1% too high for Fe, 18% too high for Co, 19% too low for Ni (against values from memory), and 2.4 times the measured one for Cr, which is near its Néel point.", "A mean coefficient is over the directions, and at one temperature unless a range is named. The bulk moduli are Reuss's bound. Those at 0 and 300 K are the static lattice's at those temperatures' volumes, so they have only the softening that comes from swelling. The modes are grouped by frequency, and their Grüneisen parameters are weighted by heat capacity. Those, the thermal pressures and any compliances are at the volume of 0 K with zero-point motion, and the mean coefficient is the thermal pressure over three times the modulus there.", "Wavevectors q are in the reciprocal axes of the conventional cell.", "The vibrations are calculated without spin–orbit coupling, which can shift them with such heavy atoms.", "The remaining notes are on the crystal's structure and ground state.", "r²SCAN can give a metal moments that are too large, or that the real one lacks, and can choose the wrong order."], "caution": "Some of these results are doubtful; see the notes after them.", "values": {"mean_linear_expansion_at_300_K_1e-6_per_K": 7.7, "expansion_by_axis_at_300_K_1e-6_per_K": {"a": 1.9, "b": 1.9, "c": 19.3}, "thermal_pressure_by_axis_at_300_K_MPa_per_K": {"a": 1.3, "b": 1.3, "c": 3.0}, "compliances_at_0_K_per_TPa": {"S11 + S12": 8.91, "S13": -3.34, "S33": 9.49}, "mean_linear_expansion_by_temperature_1e-6_per_K": {"100 K": 5.3, "200 K": 7.3, "300 K": 7.7, "400 K": 7.8, "500 K": 7.8, "700 K": 7.7, "1000 K": null, "1300 K": null}, "mean_linear_expansion_from_300_to_1000_K_1e-6_per_K": null, "fully_quasi_harmonic_expansion_at_300_K_1e-6_per_K": 8.2, "electrons_part_of_expansion_1e-6_per_K": -0.3, "mean_gruneisen_parameter_at_300_K": 0.9, "mean_frequency_by_third_of_the_modes_cm-1": {"lowest": 75, "middle": 156, "highest": 224}, "gruneisen_parameter_by_third_of_the_modes": {"lowest": 0.5, "middle": 1.3, "highest": 1.0}, "part_of_mean_expansion_by_third_of_the_modes_1e-6_per_K": {"lowest": 1.6, "middle": 3.8, "highest": 2.7}, "thermal_pressure_at_300_K_MPa_per_K": 1.7, "zero_point_swelling_percent_of_volume": 0.3, "volume_at_300_K_Å3_per_atom": 21.72, "density_at_300_K_g_per_cm3": 7.76, "static_bulk_modulus_GPa": 73, "bulk_modulus_at_0_K_GPa": 72, "bulk_modulus_at_300_K_GPa": 70, "heat_capacity_at_constant_pressure_at_300_K_J_per_K_mol_atoms": 24.3, "specific_heat_at_300_K_J_per_g_K": 0.239, "electrons_part_of_heat_capacity_J_per_K_mol_atoms": 0.4, "calculated_wavevectors": [{"at": "q = (1/6, 1/6, 1/3)", "percent_of_zone": 14.8, "modes_as_cm-1_and_gruneisen_parameter": [[38, -1.0], [43, 1.0], [72, 1.8], [73, 0.3], [89, 1.5], [97, 0.5], [126, 1.7], [143, 0.9], [162, 1.6], [172, 1.31], [179, 1.38], [185, 1.53], [194, 1.3], [205, 0.97], [229, 0.88], [231, 1.15], [252, 0.94], [255, 0.86]]}, {"at": "q = (1/6, 1/6, 1)", "percent_of_zone": 7.4, "modes_as_cm-1_and_gruneisen_parameter": [[45, -1.2], [64, 0.9], [70, 2.4], [71, 0.6], [93, 1.0], [94, 1.6], [136, 2.0], [144, 1.5], [145, 1.0], [173, 1.31], [180, 1.24], [189, 1.58], [190, 1.17], [203, 0.98], [230, 0.87], [231, 1.17], [253, 1.0], [256, 0.82]]}, {"at": "q = (1/2, 1/6, 1/3)", "percent_of_zone": 29.6, "modes_as_cm-1_and_gruneisen_parameter": [[73, 0.3], [77, 0.7], [80, 1.0], [84, 1.0], [86, 1.1], [87, 0.9], [116, 0.2], [137, 1.8], [148, 1.7], [160, 1.5], [176, 0.9], [178, 1.37], [180, 0.99], [205, 0.83], [229, 0.91], [232, 1.0], [235, 0.66], [236, 0.93]]}, {"at": "q = (1/2, 1/6, 0)", "percent_of_zone": 14.8, "modes_as_cm-1_and_gruneisen_parameter": [[73, -0.5], [79, 1.1], [79, 0.5], [82, 1.1], [85, 1.1], [87, 1.2], [117, 0.2], [137, 1.8], [145, 1.7], [164, 1.6], [174, 0.87], [178, 1.36], [181, 0.91], [205, 0.83], [228, 0.99], [233, 1.0], [235, 0.58], [236, 0.94]]}, {"at": "q = (1/6, 1/6, 0)", "percent_of_zone": 7.4, "modes_as_cm-1_and_gruneisen_parameter": [[36, -0.9], [38, 1.0], [69, 1.8], [75, 0.3], [88, 1.5], [95, 0.2], [123, 1.8], [143, 0.9], [166, 1.5], [168, 1.3], [178, 1.57], [188, 1.63], [199, 1.35], [207, 1.03], [229, 0.86], [233, 1.13], [249, 0.94], [254, 0.84]]}, {"at": "q = (1/6, 1/6, 2/3)", "percent_of_zone": 14.8, "modes_as_cm-1_and_gruneisen_parameter": [[44, -0.8], [53, 1.1], [72, 1.9], [72, 0.5], [89, 1.4], [98, 1.0], [129, 1.8], [146, 0.9], [153, 1.7], [171, 1.2], [179, 1.32], [190, 1.48], [196, 1.43], [203, 1.01], [229, 0.86], [233, 1.15], [249, 0.95], [253, 0.8]]}, {"at": "q = (1/2, 1/2, 0)", "percent_of_zone": 3.7, "modes_as_cm-1_and_gruneisen_parameter": [[63, -1.1], [66, -1.6], [73, 0.1], [74, -0.8], [77, -0.7], [92, -5.2], [94, 1.1], [130, 1.7], [153, 2.2], [161, 2.0], [176, 1.46], [180, 1.5], [190, 0.68], [193, 1.59], [223, 1.05], [229, 1.16], [250, 0.08], [255, 0.88]]}, {"at": "q = (1/2, 1/2, 1/3)", "percent_of_zone": 7.4, "modes_as_cm-1_and_gruneisen_parameter": [[65, -0.8], [66, -1.4], [73, -0.2], [74, -0.6], [80, -0.5], [90, 0.7], [93, -4.4], [133, 1.7], [151, 2.1], [163, 2.0], [175, 1.51], [185, 1.55], [186, 1.62], [189, 0.67], [226, 1.16], [227, 1.14], [251, 0.28], [254, 0.72]]}]}, "structure": {"cell": {"a": 4.329, "c": 13.799}, "sites": [["Ti", "4c", 0, 0.5, 0], ["Ti", "4e", 0, 0, 0.1312], ["Bi", "4e", 0, 0, 0.3505]], "relaxed_in": "r²SCAN", "starting_structure": "a calculated one from the Materials Project"}, "ground_state": {"method": "r²SCAN", "program": "dft", "energy_above_hull_meV_per_atom": 0, "magnetic_order": "antiferromagnetic"}, "notes_on_the_results": {"notes": ["As a check, a set that samples the zone more coarsely (2 special wavevectors, in supercells of up to 24 atoms) gives a mean coefficient of 7.6 × 10⁻⁶/K and a mean Grüneisen parameter of 0.88, both at 300 K. Along an axis the two sets' coefficients differ by up to 0.3 × 10⁻⁶/K. Both sets were chosen from the lattice alone, since none of the learned potentials could guide the choice.", "By 1000 K its length along an axis has changed by over 1.7%, beyond which this first-order theory isn't trusted. At face value, and if the crystal stays solid, its mean coefficients in 10⁻⁶/K are 7.4 at 1000 K, 7.2 at 1300 K and an average of 7.7 from 300 to 1000 K, none of which is counted as a result.", "In the coarser set of wavevectors, the Grüneisen parameters of the groups of modes differ by up to 0.12, and their mean frequencies by up to 2%.", "Modes with a negative Grüneisen parameter cancel 8% of what the rest adds to the mean coefficient. In the coarser set that share is 6%.", "In DFT the crystal has no imaginary mode at the wavevectors that were calculated for these numbers, at the volume that it has at rest. The electrons are smeared by 0.25 eV, which can hide an instability that comes from states near the Fermi level. But in the learned potential PET-OMat, which relaxes the structure in place of DFT, the crystal has an imaginary mode of 30i cm⁻¹ at rest or under a slight strain. None of the distortions that DFT tried, which a separate search in learned potentials chose and which were frozen in with nothing relaxed, lowers its energy by as much as 0.3 meV per atom. If it has a very soft mode after all, so few wavevectors miss what that adds.", "A separate calculation of its harmonic spectrum, by frozen waves, found no imaginary mode at its own wavevectors."]}, "run_times": {"this_property": ["The learned potential PET-OMat, relaxation, and quasi-harmonic phonons in supercells (6-atom unit cell): 38 s on 4 vCPUs (Intel Xeon).", "The learned potential PET-OMat, search for soft phonons and shears in small supercells, with nothing relaxed (12-atom unit cell, 18 irreducible q-points): 36 s on 4 vCPUs (Intel Xeon).", "The learned potential PET-MAD, search for soft phonons and shears in small supercells, with nothing relaxed (12-atom unit cell, 18 irreducible q-points): 45 s on 4 vCPUs (Intel Xeon).", "r²SCAN single point, 213 runs (spin-polarised): from 20 s (12 atoms, 420 k-points) to 10 min (36 atoms, 40 k-points) on 16 vCPUs, summing to 8.5 h.", "Together these used 136 vCPU-hours."]}}